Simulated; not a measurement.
{"formula": "LiMgMoF6", "space_group": "P-31c", "property": "magnetic ordering temperature, exchange couplings and magnons", "method": {"name": "r²SCAN+U (U = 2.7 eV on Mo) fit to collinear orders' energies, with a classical Monte Carlo", "program": "The DFT code and UppASD 6.0.2", "known_error": "On oxides and fluorides with a U it was mostly too low, and came within a quarter of the measured ordering temperature for 7 of 9 in our first test but only 1 of 11 in a second, where it gave 0.1 to 2 times the measured one, and it was far too high for a ferromagnetic iodide."}, "notes": ["These values belong to the calculated collinear order, which may well not be the real one, and another order would have others.", "The couplings are from the energies of collinear orders, with the relaxed crystal held. 11 runs were made, in cells of up to 36 atoms. The k-meshes have 24 to 48 points.", "The model leaves out anisotropy, which can hold a collinear order against a small gain.", "The Curie–Weiss temperature is much rougher than an ordering temperature, and can have the wrong sign where couplings compete.", "A coupling's neighbours are the number of such pairs that an atom of its first site has, on average.", "With the same couplings, quantum spins S would have mean-field and Curie–Weiss temperatures (S + 1)/S times as large as these classical ones.", "With a U the couplings and magnons may still be too strong. Classical spins order too low, which can hide that in the temperature.", "The remaining notes are on the crystal's structure and ground state.", "The gap in r²SCAN+U may be too narrow, but a U on Mo or W can also open a gap in a crystal that is really a metal.", "r²SCAN+U can choose the wrong magnetic order, or give one to a crystal that really has none."], "caution": "Some of these results are doubtful; see the notes after them.", "values": {"neel_temperature_K": null, "mean_field_temperature_K": null, "curie_weiss_temperature_K": -2.4, "model_keeps_the_order": false, "magnon_bandwidth_meV": null, "mean_spins_with_what_they_induce_μB": {"Mo": 3.0}, "chief_couplings": [{"pair": "Mo–Mo", "distance_Å": 5.1, "neighbours": 6, "spins": "67% opposed", "J_meV": -0.1}, {"pair": "Mo–Mo", "distance_Å": 5.34, "neighbours": 6, "spins": "67% opposed", "J_meV": -0.01}, {"pair": "Mo–Mo", "distance_Å": 7.38, "neighbours": 6, "spins": "parallel", "J_meV": 0.0}, {"pair": "Mo–Mo", "distance_Å": 8.9, "neighbours": 2, "spins": "parallel", "J_meV": 0.0}]}, "structure": {"cell": {"a": 5.101, "c": 8.901}, "sites": [["Li", "2c", "1/3", "2/3", 0.25], ["Mg", "2b", 0, 0, 0], ["Mo", "2d", "2/3", "1/3", 0.25], ["F", "12i", 0.0086, 0.3298, 0.127]], "relaxed_in": "r²SCAN+U (U = 2.7 eV on Mo)", "starting_structure": "a calculated one from the Alexandria database"}, "ground_state": {"method": "r²SCAN+U", "program": "dft", "energy_above_hull_meV_per_atom": 20, "magnetic_order": "antiferromagnetic", "kind_of_order_is_decided_in_this_method": false}, "notes_on_the_results": {"notes": ["They are fitted to E = −Σ J e·e over pairs of unit vectors, so a positive J favours parallel spins. There are 4 couplings, out to 8.9 Å, which take in those of longer bonds. The fit has no separate term for one bond within that reach, at 8.84 Å, so its coupling is either missing or taken in by others. The fit misses the energies by 0.00 meV per spin, where those energies span 0.41 meV per spin.", "All of one atom's couplings add up to: Mo +0.21 meV. In such a sum each counts as positive where it favours this order. In the model, parallel spins lie 0.41 meV per spin above this order, with the structure held.", "Cooled in UppASD, the model ends in a spiral or canted state, 0.04 meV per spin below this order. That gain is 27.5% of the cooled state's energy. In that state the Mo–Mo pairs at 5.10 Å that are parallel in this order have a mean cosine of −0.50, and the Mo–Mo pairs at 5.10 Å that are opposed in this order have a mean cosine of −0.50.", "In a classical Monte Carlo (UppASD) the cooled state orders at 0.32 K, against 1.1 K in mean field. Since that state isn't the collinear order that was calculated, neither of its temperatures is given as a value. In one direction the order has next to no stiffness, so the Monte Carlo's figure depends much on the shape of the sample that was simulated, and isn't given as a value.", "The remaining notes are on the crystal's structure and ground state.", "The crystal lies 20 meV per atom above another structure of this formula, one from our own calculations in space group P4_2nm.", "The magnetic order is undecided, since the lowest states are too close to rank with confidence.", "The gap depends on the order: in r²SCAN+U and on the same k-points, another state, with a net moment of 3.0 μB per formula unit, has a gap that is 0.09 eV narrower."]}, "run_times": {"this_property": ["r²SCAN+U single point, 9 runs (36 atoms, spin-polarised): from 8 s (48 k-points) to 23 s (24 k-points) on 16 vCPUs, summing to 2.1 min.", "r²SCAN+U single point, 2 runs (18 atoms, 48 k-points, spin-polarised): 8 to 11 s each on 4 vCPUs (Intel Xeon).", "UppASD, classical Heisenberg Monte Carlo temperature scan with the model's ground state (4 spins and 40 couplings per cell, supercells of some thousands of spins): 29 s on 16 vCPUs (Intel Xeon).", "Together these used 43 vCPU-minutes."]}}